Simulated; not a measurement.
{"formula": "MnP3O9", "space_group": "Pccn", "property": "refractive index and optical absorption", "method": {"name": "r²SCAN+U by independent particles, moved to HSE06's gap, without excitons, local fields, phonons or spin–orbit coupling", "program": "dft", "known_error": "We have no test on magnets, and in our tests on 54 other crystals with direct gaps over 1.2 eV, it missed the refractive index measured below the gap by 3% on average."}, "notes": ["The onsets share the error of HSE06's gap. In our tests on 44 magnetic insulators of 3d metals, HSE06 missed the measured gap, mostly an edge of absorption, by 0.7 eV on average, and was usually too wide.", "The remaining notes are on the crystal's structure and ground state.", "In our tests on oxides, the gap in r²SCAN with a U missed measured ones by 0.5 eV on average, and was about as often too wide as too narrow.", "r²SCAN+U can choose the wrong magnetic order, or give one to a crystal that really has none."], "caution": "Some of these results are doubtful; see the notes after them.", "structure": {"cell": {"a": 6.407, "b": 10.729, "c": 9.71}, "sites": [["Mn", "4a", 0, 0, 0], ["P", "4c", 0.25, 0.25, 0.0834], ["P", "8e", 0.1333, 0.6357, 0.7855], ["O", "4d", 0.25, 0.75, 0.2119], ["O", "8e", 0.0932, 0.1925, 0.6903], ["O", "8e", 0.1095, 0.5338, 0.6809], ["O", "8e", 0.1518, 0.1525, 0.995], ["O", "8e", 0.2345, 0.6016, 0.9167]], "relaxed_in": "r²SCAN+U (U = 1.7 eV on Mn)", "starting_structure": "a calculated one from the Open Quantum Materials Database"}, "values": {"refractive_index_at_long_wavelengths": 1.65, "electronic_permittivity": 2.73, "refractive_index_at_589_nm": 1.68, "refractive_index_at_589_nm_by_polarisation": {"along a": 1.63, "along b": 1.7, "along c": 1.72}, "birefringence_at_long_wavelengths": 0.083, "birefringence_at_589_nm": 0.093, "abbe_number": 25, "onset_of_direct_absorption_at_1_per_μm_eV": 3.38, "onset_above_band_gap_eV": 0.24, "onset_of_direct_absorption_at_10_per_μm_eV": 4.35, "direct_absorption_at_589_nm_per_μm": 0, "efficiency_of_an_ideal_solar_cell_0.5_μm_thick_by_direct_absorption_percent": 1.6}, "ground_state": {"method": "r²SCAN+U", "program": "dft", "energy_above_hull_meV_per_atom": 0, "magnetic_order": "antiferromagnetic"}, "notes_on_the_results": {"notes": ["Every transition is moved up by 1.63 eV, which makes the least direct gap 3.14 eV, as in HSE06. That is also its band gap.", "The transition across r²SCAN+U's least direct gap, at Γ, is forbidden or nearly so: its Kane energy 2|p|²/m is under 0.01 eV. No transition at that point up to 3.0 eV higher has a mean Kane energy of 1 eV.", "Some polarisation reaches 1 per μm at 3.37 eV, but from 3.89 to 4.13 eV none does, and only at 4.19 eV do they all. By axis, it is first reached at 3.38 eV along a, 3.37 eV along b and 4.14 eV along c. In between, the strongest absorption falls back to 0.01 per μm, at 4.07 eV.", "Up to 10 eV, the mean ε₂, smoothed by 0.1 eV, has peaks of 0.61 at 3.6 eV, 1.3 at 4.5 eV and 1.2 at 7.8 eV.", "Sunlight (AM1.5G) offers 1.2 mA/cm² above the band gap of 3.14 eV, of which a film 500 nm thick on a mirror, with no reflection at its front, absorbs 0.6. With only the radiative loss of a perfect absorber with that gap, a film's efficiency would be 1.6%. That is as uncertain as the absorption near the edge.", "The shift exceeds the gap that it corrects, so the strength of the absorption near the edge is uncertain. Where that absorption is strong, the index is uncertain too, even at long wavelengths. In a magnet one shift for all transitions is crude, and those within an ion's own shell, which colour many such crystals, are missing.", "A weaker band lies below the main absorption, and the onset at 1 per μm may be either's."]}, "run_times": {"this_property": ["HSE06 single point with band energies (52 atoms, 18 k-points, bands at 8 k-points, spin-polarised): 87 s on 32 vCPUs (AMD EPYC).", "r²SCAN+U single point with independent-particle optics (52 atoms, 60 k-points, 30-point k-mesh for the optics, 335 bands, k·p interpolation between the k-points, spin-polarised): 2.8 min on 16 vCPUs (AMD EPYC).", "r²SCAN+U single point with independent-particle optics (52 atoms, 60 k-points, 1 k-point for the optics, 92 empty bands, spin-polarised): 1.9 min on 16 vCPUs (AMD EPYC).", "Together these used 2.0 vCPU-hours."]}}